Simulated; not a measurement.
{"material": "amorphous Si₆₃B₂₅Zn₁₂ oxide", "nominal_atomic_percent": {"B": 9.07, "O": 63.7, "Si": 22.87, "Zn": 4.36}, "how_its_cells_were_made": "The learned potential PET-MAD-S 1.6 cooled 6 melts of about 100 atoms (starting temperature 4300 to 4500 K) at 120 K/ps, with its pressure corrected to DFT's, to 45% of their starting temperature, and then to 300 K in a few ps. VASP, in r²SCAN+rVV10 without spin, then relaxed each glass's atoms and volume at 0 K. Springs kept the hot anions from pairing. So fast a quench leaves more disorder than a real glass has, and the composition may really crystallise or unmix.", "cell": "Number 3 of 6. One cell's values scatter about the glass's.", "atoms_in_the_cell": {"B": 10, "O": 65, "Si": 23, "Zn": 4}, "structure": {"method": "A learned potential's quench, last relaxed in r²SCAN+rVV10 by our DFT code.", "cubic_cell_side_angstrom": 10.902, "positions_angstrom": {"B": [[8.93, 7.69, 10.24], [4.71, 8.84, 6.99], [8.1, 10.03, 3.45], [4.08, 7.66, 9.79], [10.36, 3.54, 8.87], [4.15, 5.61, 8.17], [9.17, 8.78, 5.28], [5.73, 0.27, 5.01], [10.24, 8.15, 3.26], [6.44, 5.53, 7.9]], "O": [[0.58, 4.37, 8.67], [9.21, 8.84, 9.63], [2.58, 5.62, 1.48], [0.18, 3.48, 4.65], [0.78, 5.63, 5.98], [3.21, 6.03, 4.94], [8.52, 5.23, 1.08], [7.2, 3.18, 5.87], [9.51, 7.44, 2.33], [7.87, 1.18, 9.02], [6.95, 6.59, 2.57], [4.82, 7.67, 3.56], [2.64, 3.73, 6.15], [4.69, 1.5, 2.43], [4.88, 9.91, 1.74], [0.26, 8.15, 7.93], [5.09, 4.85, 0.44], [4.02, 3.97, 2.67], [4.13, 4.22, 8.88], [6.8, 0.84, 4.44], [4.7, 10.59, 4.32], [6.05, 0.01, 10.57], [6.02, 8.5, 7.22], [3.31, 1.28, 6.72], [2.75, 7.98, 9.73], [9.47, 3.91, 9.86], [10.01, 7.94, 4.61], [2.03, 8.66, 1.18], [2.35, 8.25, 3.87], [3.95, 8.27, 6.02], [8.62, 1.04, 6.49], [7.09, 9.11, 3.19], [8.79, 9.92, 4.63], [4.51, 6.55, 9.18], [3.34, 10.41, 10.58], [6.18, 2.72, 10.45], [4.62, 2.61, 4.81], [0.57, 5.73, 3.33], [5.01, 8.43, 10.46], [2.58, 10.62, 2.78], [9.69, 6.54, 9.98], [5.15, 1.35, 8.58], [10.15, 2.41, 8.18], [5.74, 0.28, 6.36], [2.8, 5.83, 7.61], [10.89, 1.29, 2.98], [6.51, 3.47, 3.01], [7.94, 7.63, 0.29], [10.1, 10.71, 8.18], [8.8, 2.18, 4.06], [8.61, 8.46, 6.49], [8.97, 2.35, 1.4], [6.85, 7.18, 5.08], [0.78, 9.75, 9.98], [9.2, 5.36, 4.71], [2.98, 3.34, 0.19], [1.33, 3.44, 2.36], [0.22, 5.12, 0.7], [2.15, 1.84, 4.38], [4.14, 9.83, 7.78], [0.19, 9.14, 2.87], [8.52, 0.0, 2.5], [7.5, 6.31, 7.49], [6.64, 4.81, 9.06], [5.24, 5.57, 7.23]], "Si": [[1.17, 5.01, 2.01], [9.28, 1.44, 2.68], [10.58, 9.31, 8.85], [10.75, 5.07, 4.67], [4.84, 9.94, 0.13], [6.39, 1.27, 9.63], [8.22, 6.77, 1.63], [9.16, 1.1, 8.0], [1.8, 9.2, 2.69], [4.52, 0.46, 7.4], [2.18, 9.25, 10.58], [7.83, 1.83, 5.32], [7.23, 7.62, 6.59], [6.41, 7.71, 3.62], [3.66, 4.42, 1.16], [9.72, 5.15, 10.85], [4.19, 0.0, 2.8], [3.18, 2.36, 5.51], [5.02, 2.87, 3.25], [3.6, 7.57, 4.61], [5.43, 4.14, 9.91], [0.89, 2.48, 3.59], [2.4, 5.3, 6.12]], "Zn": [[7.7, 4.32, 4.44], [0.55, 6.35, 8.08], [2.25, 3.88, 9.48], [7.38, 3.28, 1.3]]}}, "density": {"method": "The volume that VASP's r²SCAN+rVV10 gave after the learned potential's quench.", "known_error": "It was 4% from the measured density (root mean square) in 45 oxide glasses and dense films.", "g_per_cm3": 2.63}, "thermal_conductivity": {"method": "Calculated by the harmonic theory of Allen and Feldman, in r²SCAN+rVV10 without spin, by our plane-wave PAW DFT code. That relaxed the cell's atoms again at its volume, to 0.003 eV/Å, and found its force constants by perturbation theory, at 500 eV and Γ. They were interpolated to 4×4×4 wavevectors, with the long-ranged forces of the Born charges. A mode's diffusivity sums its couplings to the others by the heat flux, and we gave that sum's delta function a Gaussian's standard deviation of 1.6 meV, which is four spacings of the lower half of the modes. The modes have Bose–Einstein statistics, and the structure is frozen at every temperature. Anharmonicity, the long free paths of sound waves, any electrons' heat and a film's interfaces are left out.", "known_error": "It usually reads low, and it failed its check on films. For about 55 bulk oxide glasses at room temperature, it gave a median 0.8 of the measured value, and 0.65 to 1.1 for eight in ten. About a quarter of those were measured as diffusivities, which we multiplied by our own heat capacities. For 19 oxide and nitride films the median was 0.8 too, but that range was 0.5 to 1.6, and it predicted the changes between one laboratory's films no better than assuming none. In–Zn and In–Ga–Zn oxides read 0.45 to 0.75, and no oxide of Hf or Zr could be checked. Other temperatures are nearly unchecked, and the cold values can be much lower still, as Si₃N₄'s was at 100 K.", "at_300_k_w_per_m_k": 0.714, "along_x_y_and_z_at_300_k_w_per_m_k": [0.725, 0.749, 0.667], "by_temperature_w_per_m_k": {"100 K": 0.356, "150 K": 0.491, "200 K": 0.588, "250 K": 0.659, "300 K": 0.714, "400 K": 0.79, "500 K": 0.84, "600 K": 0.873}}, "dielectric_response": {"method": "Perturbation theory in r²SCAN+rVV10 by our DFT code, on a shifted 2×2×2 mesh, with the ions' part from the harmonic modes at Γ. One soft mode can dominate that part in a cell.", "known_error": "These weren't themselves checked against measurements. In 356 oxide cells both constants were a median 2% above those of a method in VASP, whose static constant erred by about 25% against measured oxides. That one was 1.6 to 1.8 times too high for five of nine films with much La or Zr, and only 0.4 to 0.6 of the four highest measured constants, those of Nb₂O₅, SrTa₂O₆, LaLuO₃ and a bismuth borate.", "electronic_dielectric_constant": 2.4, "static_dielectric_constant": 5.33, "mean_born_charges_e": {"B": 2.24, "O": -1.62, "Si": 3.24, "Zn": 2.01}}, "run_times": ["r²SCAN+rVV10 relaxation, perturbation theory with a field and Allen–Feldman sums in our DFT code (102 atoms): 356 s on 16 vCPUs (AMD EPYC)."]}